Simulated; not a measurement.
{"film": "Rh", "face": "Rh(100)", "precursor": "Rh(C2H4)2(acac)", "co_reactants": ["Al(CH3)3"], "abbreviations": {"Hacac": "acetylacetone (enol), C5H8O2", "acac": "acetylacetonate, C5H7O2"}, "about": "A calculated cycle of thermal atomic layer deposition (ALD), in growth on one face of the film itself, so it says nothing of nucleation on another material. Its values are calculated, and use a measurement only where they say so. The precursor and the process may never have been tried, and volatility wasn't calculated. * marks an adsorbed species, (g) a gas and (s) a solid. Formulas show which atoms are joined, and no multiple bonds.", "caveat": "In rev-vdW-DF2's tests of this slab with Cl, CO and an adatom, a finer k-mesh than the energies' moved an energy of adsorption by up to 0.01 eV (0.6%), a wider cell (where the site was the same) by 0.007 eV (0.4%), and more held layers by 0.02 eV (1.1%), where the percentages are of those energies' mean size.", "series": ["Thermal ALD on Rh(100) with Al(CH3)3, in which the metal's precursor changes", "Thermal ALD on Rh(100) from Rh(C2H4)2(acac), in which the co-reactant changes", "Thermal ALD from Rh(C2H4)2(acac) and Al(CH3)3, in which the film or its face changes"], "conditions": "Rh(C2H4)2(acac) at 10 Pa for 2 s, then Al(CH3)3 at 100 Pa for 10 s, each followed by 5 s in vacuum. Single Al(CH3)3 units are in equilibrium with larger molecules, which are taken to land as such units with no barrier.", "method": {"slab": "The slab was cut from the crystal at rev-vdW-DF2's lattice (a = 3.811 Å), and is 7.6 Å thick, with its lowest 60% of atoms held. In rev-vdW-DF2 its surface energy is 14% above that of the lowest face that was tried, (111).", "dft": "Plane-wave PAW DFT in our DFT code. Each adsorbed fragment and each step was calculated alone on a slab about 11 to 14 Å wide. Learned potentials proposed poses and paths, and rev-vdW-DF2 gave the structures and the adsorbates' harmonic vibrations. r²SCAN+rVV10, optB88-vdW and RPBE are single points on those. optB88-vdW is close kin to rev-vdW-DF2, so their agreement shows little. RPBE has no dispersion, and can leave a molecule unbound on those structures, which acts as a false barrier to its landing, so its kinetics means little for bulky precursors.", "network": "The steps were listed by rule: the loss of each ligand, the scissions of small fragments, chosen transfers of H and of ligands, and the ways to volatile products. A step outside that list may be faster. A metal complex or silane that any of our cycles doses is taken only in the pose in which it lands, even where a step makes it on the face. Some have a form that is lower by 0.2 to about 2 eV, so such a step can be far too slow. A larger ligand breaks down only by the one or two routes that a rough search with the learned potential PET-MAD found easiest, and takes H in one order. That choice matters: for one Ru precursor, adding other cycles' carbon fragments cut the growth 7 to 600 times, and the precursor's own deposition thousands of times. The co-reactant by itself runs on all this cycle's steps, which depend on the precursor's ligands, so its own deposit, and whether growth counts as self-limited, can differ greatly between cycles on one face.", "rates": "Harmonic transition-state theory, on the adsorbates' own modes less a saddle's lowest, with those under 50 cm⁻¹ raised to that, and ideal gases with their full entropy. There's no tunnelling, and equivalent paths count once. Diffusion and a molecule's landing in its adsorbed state are assumed to have no barrier. An atom joins or leaves a solid, with no barrier, as a bare adatom. On a flat face a lone one usually lies well above the solid, so the last ligand may leave more easily at a real step or island. A metal atom can also do so with one of the face's O, as at a kink, and in a further run with one halogen. Either can give etching, which may or may not be real. Where DFT's layers of a compound film's own elements, or of Al or Zn, gather into islands, atoms also pass straight between those and the solids, which can speed etching as well as growth, though a step's values are a lone adatom's. Other atoms first have to leave theirs.", "simulation": "Our own mean-field rate equations, with 15 sites a nm² and nothing fitted to measurements, ran from the clean face for up to 100 cycles. Residues can go on building up for thousands, so even a growth that isn't marked as still changing may later fall, or stop. By-products never return, one with a metal, Si or B but no C or H leaves no faster than its vapour pressure in that functional allows (where it isn't also a reactant, and the calculated solids and 100 Pa of O2 can make it up; RPBE's is often many powers of ten above the others', and can give false etching), and the face keeps its structure. In a cycle, residues stay on top and block the face, and a solid that their chemical potentials favour is only noted. The precursor was also run by itself, on the steps that all its cycles on this face share, and once more with its metal's carbides, nitrides, oxides and phosphides free to grow and one atomic layer of the film within reach. Any carbon of its own can also become graphite, with no barrier, in a third such run, and in no other. In those three its own O, and its N except on a nitride, are crowded as its other fragments are. No other solid has a surface of its own, so the model can miss the growth of an oxide that ends a real window. The cycles ended sooner only where they repeated exactly, or were very slow to integrate. Any others are marked as still changing if their deposit varied by over 5% plus 0.005 atoms a nm² in the last 30, unless they swing. A swing's mean can depend on the time steps. Bare foreign adatoms that are under 1e-20 a site name no solid, unless the face also holds islands of them, or bare carbon chains.", "crowding": "A fragment's binding weakens as in DFT's layers of it, or of one with the same two or more atoms other than H, and steeply beyond the densest, which a small cell can make too sharp for a large ligand. Any other, and NH3, is raised by the layer's spreading pressure times its van der Waals footprint, and if it's volatile by at most its binding. Any attraction in DFT's layers is left out, unless single atoms gather into islands. A gas with a calculated vapour pressure counts as volatile above 1e-4 Pa, a sharp switch that can itself start or stop the growth. Only this cycle's own layers lend their curves, so another cycle on this face may crowd the same fragment differently. A molecule that may lie on top of the layer takes almost no room, so one that evaporates slowly can pile up past a layer. A metal complex's saddle is raised as its reactants are, and any other by the mean of its two sides. There are no hydrogen bonds between unlike species, so NH3 and H2O are hindered too much. In 5678 of our rev-vdW-DF2 calculations of a fragment or a saddle in a layer of another, made after this rule was chosen, the mean rise was 0.52 eV, and 0.80 eV by this rule, whose mean error was 0.50 eV (77% of the rises' mean size). 40% of those layers were of O, CO, Cl or F, and 75% on pure metals. A full layer can jam, since a step's products need their whole size in it, which can give a false lack of growth. Growth can be very sensitive to those sizes: making one residue 7% smaller cut one cycle's a hundredfold, and giving fragments that differ only in H their own sizes, in place of one, moved some onsets by over 200 K, in several functionals alike. The model also assumes that H crowds only H, that bare metal atoms crowd only each other, that a co-reactant's own O, N, halogen, Si, B, Al or Zn species crowd only each other (but for O beside a halide or oxide precursor), and that all the rest crowd each other. In DFT's layers those groups do crowd each other. The assumption stands in for a real layer's defects and for reactions on top of it, so the groups' amounts can add up to more than a real face holds. One further run has a single group. Where a layer was calculated in two cells, and its lone fragment binds more strongly in the wider one than in the narrower, that gain is left out, as is any smaller repulsion."}, "checks_against_measurements": ["This model missed our pass mark against published processes (70% of each outcome right, and temperatures within 50 K, better than guessing their median and 75% in order). So did an earlier version, whose cases guided its changes. It ran at its own doses, on flat faces, and is fitted to no case, but wasn't built blind to any. Growth counted, self-limited or not, at any temperature that the paper tried, unless one foreign solid stayed favoured. The figures are rev-vdW-DF2's. Its new cases are too few for a pass. Of 6 processes that grew the metal, it grew it in 3, but all of those are just old cases with one more dose. In 6 that grew an oxide or a nitride, it grew no metal, but nothing else either. For 7 precursors, its temperatures of decomposition were a mean 219 K from the published ones (42% of the absolute temperature; +162 K with its sign), or 120 K (23%; +40 K) if their carbon can become graphite, against 85 K for guessing their median. Many of the published ones are only upper bounds, and one is disputed. On the old cases, which are no test of the changes, it grew the metal in 19 of the 24 that did (RPBE in 4, and rev-vdW-DF2 in 2 if every adsorbate crowds every other), and wrongly in 3 of the 11 that didn't. It was off by 78 K (16%; +58 K) in 18 lowest reported temperatures of growth, against 47 K for guessing, and by 267 K (50%; +255 K) in 8 of decomposition, or 126 K (24%; +37 K) with graphite, against 86 K. Temperatures outside 50 to 650 °C count as those ends, and without graphite 9 of the 15 precursors didn't decompose below 650 °C. Most of the processes that grew the metal burn the ligands of Ru, Rh or Ir, and none confirms the model's growth from a chloride, or of a silicide or an aluminide.", "The model also missed our pass mark on published processes for Co, Cu, Ni, Pt, W and four nitrides, with no silicide or aluminide among them. They were listed beforehand, but the model was then changed after runs on closely related cycles, and a few weren't calculated. In rev-vdW-DF2 it grew the metal in 13 of 15 that did (7 if every adsorbate crowds every other, and 4 in RPBE), though two of those were only a Cu precursor's own decomposition. The count stayed at 13 until more of nitrogen's steps were added, which made it 14, but that came after these results had been seen, so the gain is no test. It grew the metal in just 2 of 12 more that had been set aside as poorer tests. It grew a conducting nitride in 2 of 10 that did, and only from 450 °C. Of 28 that gave an oxide, another nitride or nothing, it wrongly grew the conductor in 11 (4 with that crowding), and nothing in 14. With O₂ or O₃ as the only co-reactant, all 12 processes of Co, Cu, Ni and W really gave oxides, but it gave the metal in 7. It was off by a mean 122 K (23% of the absolute temperature; +89 K with its sign) in 11 lowest reported temperatures of growth, most of all on the nitrides, against 79 K for guessing their median. In 11 temperatures of decomposition, many only bounds and none on Cu or Ni, it was off by 264 K (51%; +264 K), or 135 K (26%; +84 K) with graphite, against 66 K. Those figures count as 650 °C the 2 that didn't grow below that, and the 7 that didn't decompose (1 with graphite).", "Against the tabulated enthalpies of 26 whole reactions of 12 precursors (halides, carbonyls and RuO₄), for each molecule of precursor, the mean absolute error was 1.57 eV (47% of the mean size) in rev-vdW-DF2, 1.59 (47%) in r²SCAN+rVV10, 1.94 (57%) in optB88-vdW and 1.76 (52%) in RPBE. Every one was too far uphill in every method, so the methods' spread doesn't show this error. VASP repeated three of them in all but RPBE, and was a further 0.05 to 0.36 eV uphill (2% to 13% of the error). In rev-vdW-DF2, 93 differences between them of over 0.3 eV (5.1 on average) were 15% off, and 95% had the right sign. So rev-vdW-DF2 missed our pass mark (0.5 eV and 15%). For 3 that burn two precursors' ligands, the mean absolute error was 5.53 eV (8.9% of the mean size) in rev-vdW-DF2, 4.46 (7.1%) in r²SCAN+rVV10, 5.67 (9.1%) in optB88-vdW and 4.88 (7.8%) in RPBE. So rev-vdW-DF2 missed our pass mark (the same).", "Against 15 barriers of small molecules on Ru, Rh, Ir and NiAl, derived from measurements (three are those of functionals that match molecular beams, one of them RPBE), the mean absolute error was 0.41 eV (46% of the mean size) in rev-vdW-DF2, 0.50 (55%) in r²SCAN+rVV10, 0.35 (39%) in optB88-vdW and 0.16 (18%) in RPBE. On average rev-vdW-DF2 put the 7 from the gas 0.56 eV (77%) too low, the 5 splittings on the surface 0.29 eV (31%) too low and the 3 recombinations 0.28 eV (22%) too high. In rev-vdW-DF2, 29 differences between them of over 0.2 eV (0.87 on average) were 58% off, and 86% had the right sign. So rev-vdW-DF2 missed our pass mark (0.2 eV and 25%, with differences under 50% off and 85% right in sign). RPBE met it. Trends between faces are barely tested. No measured case had a halogen, a precursor or a large ligand, or was on Mo or a silicide.", "Against 9 binding energies of H, O and small molecules on Ru, Rh and Ir, derived from measurements, the mean absolute error was 0.33 eV (29% of the mean size) in rev-vdW-DF2, 0.49 (43%) in r²SCAN+rVV10, 0.33 (29%) in optB88-vdW and 0.29 (25%) in RPBE. In rev-vdW-DF2, all of them were too strong. RPBE's error is mostly that of NH₃ and two alkanes, which it binds too weakly or not at all. In rev-vdW-DF2, 7 differences between them of over 0.2 eV (0.61 on average) were 25% off, and 100% had the right sign. So rev-vdW-DF2 missed our pass mark (0.2 eV and 25%, with differences under 50% off and 85% right in sign). Trends between faces are barely tested. No measured case had a halogen, a precursor or a large ligand, or was on Mo or a compound."], "this_network": {"fragments": 60, "steps": {"with a saddle": 86, "with no saddle on their lowest proposed path": 1, "left out for want of a value": 1}, "layers": 14, "left_out": ["Al(acac)(CH3)2* → Al(CH3)2* + acac*"]}, "how_steps_are_given": "Each functional's list is the reaction energy and the barrier (electronic, in eV), and log10 of the rate constant per second at 200, 300 and 400 °C. All are for the bare face, and count from reactants that lie apart, so crowding changes them. A rate is the constant times each reactant's coverage, and a landing's is for one site at its dose's pressure. The bonds and the prefactor are rev-vdW-DF2's, and the prefactor goes with the electronic barrier at 300 °C. The lists of fastest steps rank only scissions, chosen transfers and desorption, and not additions or most other reverse steps, which may be faster.", "cycle": {"simulation": "rev-vdW-DF2's at 400 °C", "outcome": "no growth of Rh, with solid C favoured", "route": "A closed route for one unit of film, which doesn't run at any useful rate. It's pieced together from the commonest steps in any of that simulation's cycles, with a preference for taking up a co-reactant and for ordinary by-products. On balance this route takes up no Al(CH3)3.", "net": {"reaction": "Rh(C2H4)2(acac)(g) → Rh(s) + 2 C2H4(g) + 3/2 C2H2(g) + 2 CO(g) + 2 H2(g)", "electronic energy, and free energy at 200, 300 and 400 °C with each gas at 1 bar, in eV": {"rev-vdW-DF2": [6.88, 1.45, 0.49, -0.47], "r²SCAN+rVV10": [7.59, 2.17, 1.2, 0.24], "optB88-vdW": [6.7, 1.27, 0.31, -0.65], "RPBE": [5.82, 0.39, -0.57, -1.53]}, "agreement": "The functionals disagree on the sign at 300 °C, where they differ by up to 1.77 eV, or 275% of its mean size.", "by_other_methods": {"about": "Enthalpy at 298 K, partly from measurement. The gases and the solid's free atoms are in each method, in Gaussians, with rev-vdW-DF2's vibrations. The atoms condense by their elements' measured enthalpies of sublimation (CRC Handbook, 2000), and a compound forms from its elements in rev-vdW-DF2. It has no spin–orbit coupling, whose lowering of a heavy atom would put deposition further downhill. No rate or simulation uses it. Against the tabulated enthalpies of 12 reductions of gaseous halides and oxides by H₂, the mean absolute error was 0.46 eV (20% of the mean size) in ωB97M-V, 0.55 (23%) in ωB97M(2) and 0.35 (15%) in CCSD(T). So ωB97M-V missed our pass mark (0.5 eV and 15%). On the 26 reactions by which the slabs' methods were checked, the mean absolute error was 0.72 eV (21% of the mean size) in ωB97M-V, 0.85 (25%) in ωB97M(2) and 0.32 (9.4%) in CCSD(T). On the 3 that burn ligands, the mean absolute error was 1.68 eV (2.7% of the mean size) in ωB97M-V, 1.68 (2.7%) in ωB97M(2) and 0.32 (2.1%) in CCSD(T) (on the 1 that gave a value). No scored case had Rh or Ir.", "enthalpy_at_25_°C_eV": {"CCSD(T)": 4.93, "ωB97M-V": 4.9, "ωB97M(2)": 5.31}}}, "doses": [{"dose": "Rh(C2H4)2(acac)", "sum": "Rh(C2H4)2(acac)(g) → Rh(s) + 2 C2H4(g) + 3/2 C2H2(g) + 2 CO(g) + 2 H2(g)", "steps": [{"step": "Rh(C2H4)2(acac)(g) → Rh(C2H4)2(acac)*", "rev-vdW-DF2": [-3.04, 0.0, 3.7, 3.7, 3.6], "r²SCAN+rVV10": [-3.74, 0.0, 3.7, 3.7, 3.6], "optB88-vdW": [-2.97, 0.0, 3.7, 3.7, 3.6], "RPBE": [-0.08, 0.0, -2.0, -2.2, -2.3]}, {"step": "Rh(C2H4)2(acac)* → Rh(C2H4)(acac)* + C2H4*", "note": "Its top is the highest of several saddles.", "rev-vdW-DF2": [-0.91, 0.12, 11.8, 12.0, 12.2], "r²SCAN+rVV10": [-0.93, 0.16, 11.4, 11.7, 11.9], "optB88-vdW": [-0.92, 0.1, 12.0, 12.2, 12.4], "RPBE": [-1.07, 0.14, 11.7, 11.9, 12.1], "bonds_at_the_saddle": "Rh–C 2.13 Å", "log10_prefactor": 13.1}, {"step": "Rh(C2H4)(acac)* → Rh(C2H4)* + acac*", "rev-vdW-DF2": [0.17, 0.47, 8.1, 9.0, 9.6], "r²SCAN+rVV10": [0.22, 0.44, 8.4, 9.2, 9.8], "optB88-vdW": [0.16, 0.46, 8.3, 9.1, 9.7], "RPBE": [-0.02, 0.5, 7.7, 8.7, 9.3], "bonds_at_the_saddle": "Rh–O 2.85 Å", "log10_prefactor": 13.1}, {"step": "acac* → CH3C(O)CHC(CH2)O* + H*", "rev-vdW-DF2": [-0.43, 0.29, 10.1, 10.4, 10.6], "r²SCAN+rVV10": [-0.61, 0.18, 11.2, 11.3, 11.4], "optB88-vdW": [-0.36, 0.39, 9.0, 9.5, 9.8], "RPBE": [-0.03, 0.65, 6.2, 7.2, 7.9], "bonds_at_the_saddle": "C–H 1.43 Å", "log10_prefactor": 12.9}, {"step": "CH3C(O)CHC(CH2)O* → CH2C(O)CHC(CH2)O* + H*", "rev-vdW-DF2": [-0.44, 0.26, 11.3, 11.6, 11.8], "r²SCAN+rVV10": [-0.57, 0.2, 12.0, 12.2, 12.3], "optB88-vdW": [-0.39, 0.34, 10.5, 10.9, 11.2], "RPBE": [-0.29, 0.38, 10.1, 10.6, 10.9], "bonds_at_the_saddle": "C–H 1.41 Å", "log10_prefactor": 13.9}, {"step": "CH2C(O)CHC(CH2)O* → CH2C(O)CHC(CH)O* + H*", "rev-vdW-DF2": [0.24, 0.77, 6.3, 7.6, 8.4], "r²SCAN+rVV10": [0.24, 0.81, 6.0, 7.2, 8.1], "optB88-vdW": [0.32, 0.86, 5.4, 6.8, 7.8], "RPBE": [0.25, 0.78, 6.3, 7.5, 8.4], "bonds_at_the_saddle": "C–H 1.61 Å", "log10_prefactor": 14.3}, {"step": "CH2C(O)CHC(CH)O* → CH2C(O)CHC(C)O* + H*", "rev-vdW-DF2": [-0.04, 0.64, 8.2, 9.2, 9.9], "r²SCAN+rVV10": [-0.04, 0.69, 7.6, 8.7, 9.5], "optB88-vdW": [0.03, 0.71, 7.4, 8.6, 9.4], "RPBE": [-0.2, 0.48, 9.8, 10.6, 11.1], "bonds_at_the_saddle": "C–H 1.42 Å", "log10_prefactor": 14.8}, {"step": "CH2C(O)CHC(C)O* → CH2C(O)CHCO* + C*", "rev-vdW-DF2": [-1.03, 0.89, 4.2, 5.8, 6.9], "r²SCAN+rVV10": [-1.3, 0.89, 4.2, 5.8, 6.9], "optB88-vdW": [-0.93, 0.95, 3.6, 5.3, 6.5], "RPBE": [-0.67, 1.0, 3.0, 4.8, 6.1], "bonds_at_the_saddle": "C–C 1.82 Å", "log10_prefactor": 13.6}, {"step": "CH2C(O)CHCO* → CHC(O)CHCO* + H*", "rev-vdW-DF2": [0.38, 0.96, 4.5, 6.1, 7.2], "r²SCAN+rVV10": [0.39, 1.02, 3.9, 5.6, 6.7], "optB88-vdW": [0.45, 1.05, 3.6, 5.3, 6.5], "RPBE": [0.35, 0.94, 4.8, 6.3, 7.3], "bonds_at_the_saddle": "C–H 1.59 Å", "log10_prefactor": 14.5}, {"step": "CHC(O)CHCO* → CC(O)CHCO* + H*", "rev-vdW-DF2": [0.04, 0.68, 7.7, 8.8, 9.6], "r²SCAN+rVV10": [0.02, 0.72, 7.3, 8.5, 9.3], "optB88-vdW": [0.1, 0.74, 7.0, 8.3, 9.1], "RPBE": [-0.12, 0.53, 9.3, 10.1, 10.7], "bonds_at_the_saddle": "C–H 1.46 Å", "log10_prefactor": 14.8}, {"step": "CC(O)CHCO* → OCCHCO* + C*", "rev-vdW-DF2": [-0.56, 0.8, 5.5, 7.0, 8.0], "r²SCAN+rVV10": [-0.67, 0.82, 5.3, 6.8, 7.9], "optB88-vdW": [-0.52, 0.84, 5.2, 6.7, 7.8], "RPBE": [-0.46, 0.9, 4.5, 6.1, 7.3], "bonds_at_the_saddle": "C–C 2.14 Å", "log10_prefactor": 14.0}, {"step": "OCCHCO* → CHCO* + CO*", "rev-vdW-DF2": [-0.97, 0.23, 11.4, 11.8, 12.1], "r²SCAN+rVV10": [-0.96, 0.31, 10.6, 11.2, 11.5], "optB88-vdW": [-0.96, 0.26, 11.1, 11.6, 11.9], "RPBE": [-1.18, 0.07, 13.0, 13.1, 13.1], "bonds_at_the_saddle": "C–C 1.78 Å", "log10_prefactor": 13.9}, {"step": "Rh(C2H4)* → Rh* + C2H4*", "rev-vdW-DF2": [0.1, 8.7, 9.4, 9.8], "r²SCAN+rVV10": [0.07, 0.32, 9.3, 9.8, 10.2], "optB88-vdW": [0.1, 0.38, 8.6, 9.3, 9.7], "RPBE": [0.33, 0.65, 5.8, 6.9, 7.7], "bonds_at_the_saddle": "Rh–C 3.19 Å", "log10_prefactor": 12.6}, {"step": "CHCO* → CO* + CH*", "rev-vdW-DF2": [-1.21, 0.3, 10.0, 10.5, 10.9], "r²SCAN+rVV10": [-1.34, 0.27, 10.3, 10.7, 11.1], "optB88-vdW": [-1.17, 0.36, 9.4, 10.0, 10.4], "RPBE": [-1.23, 0.3, 10.0, 10.5, 10.8], "bonds_at_the_saddle": "C–C 1.59 Å", "log10_prefactor": 13.1}, {"step": "C2H4* → C2H4(g)", "times": "2", "rev-vdW-DF2": [1.43, 1.43, 1.3, 3.9, 5.6], "r²SCAN+rVV10": [1.67, 1.67, -1.2, 1.8, 3.9], "optB88-vdW": [1.4, 1.4, 1.7, 4.2, 5.9], "RPBE": [0.66, 0.66, 9.5, 10.6, 11.4], "log10_prefactor": 16.5}, {"step": "CO* → CO(g)", "times": "2", "rev-vdW-DF2": [2.12, 2.12, -6.1, -2.3, 0.3], "r²SCAN+rVV10": [2.33, 2.33, -8.4, -4.2, -1.3], "optB88-vdW": [2.06, 2.06, -5.5, -1.8, 0.7], "RPBE": [1.66, 1.66, -1.3, 1.7, 3.7], "log10_prefactor": 16.3}, {"step": "CH* → C* + H*", "rev-vdW-DF2": [-0.2, 0.64, 7.6, 8.6, 9.3], "r²SCAN+rVV10": [-0.31, 0.61, 8.0, 9.0, 9.6], "optB88-vdW": [-0.14, 0.74, 6.7, 7.8, 8.7], "RPBE": [-0.11, 0.73, 6.7, 7.9, 8.7], "bonds_at_the_saddle": "C–H 1.39 Å", "log10_prefactor": 14.3}, {"step": "2 C* → C2*", "times": "3/2", "rev-vdW-DF2": [1.88, 2.67, -15.5, -10.6, -7.1], "r²SCAN+rVV10": [2.01, 2.8, -16.9, -11.7, -8.0], "optB88-vdW": [1.68, 2.59, -14.7, -9.9, -6.5], "RPBE": [1.75, 2.6, -14.7, -9.9, -6.5], "bonds_at_the_saddle": "C–C 1.80 Å", "log10_prefactor": 12.9}, {"step": "C2* + H* → CHC*", "times": "3/2", "rev-vdW-DF2": [-0.84, 0.66, 5.7, 6.9, 7.8], "r²SCAN+rVV10": [-0.73, 0.76, 4.6, 6.1, 7.1], "optB88-vdW": [-0.82, 0.67, 5.6, 6.8, 7.7], "RPBE": [-0.9, 0.65, 5.8, 7.0, 7.8], "bonds_at_the_saddle": "C–H 1.63 Å", "log10_prefactor": 12.7}, {"step": "CHC* + H* → C2H2*", "times": "3/2", "rev-vdW-DF2": [-0.09, 0.69, 5.5, 6.8, 7.7], "r²SCAN+rVV10": [0.01, 0.76, 4.8, 6.2, 7.2], "optB88-vdW": [-0.17, 0.69, 5.4, 6.7, 7.7], "RPBE": [-0.16, 0.68, 5.6, 6.9, 7.8], "bonds_at_the_saddle": "C–H 1.54 Å", "log10_prefactor": 12.8}, {"step": "C2H2* → C2H2(g)", "times": "3/2", "rev-vdW-DF2": [3.34, 3.34, -18.3, -12.1, -7.8], "r²SCAN+rVV10": [3.66, 3.66, -21.6, -14.9, -10.2], "optB88-vdW": [3.2, 3.2, -16.8, -10.9, -6.8], "RPBE": [2.56, 2.56, -9.9, -5.3, -2.0], "log10_prefactor": 17.2}, {"step": "2 H* → H2*, with no saddle by assumption", "times": "2", "note": "Many starts of H2* fell apart as they relaxed on the learned potential PET-MAD, so the simulation lets it split and rejoin with no saddle, beside any path that has one. DFT didn't test that.", "reaction_energy_eV": {"rev-vdW-DF2": 0.99, "r²SCAN+rVV10": 1.2, "optB88-vdW": 0.89, "RPBE": 0.8}}, {"step": "H2* → H2(g)", "times": "2", "rev-vdW-DF2": [0.05, 0.05, 11.3, 11.2, 11.2], "r²SCAN+rVV10": [0.08, 0.08, 11.0, 11.0, 11.0], "optB88-vdW": [0.07, 0.07, 11.1, 11.1, 11.1], "RPBE": [-0.05, 0.0, 12.4, 12.1, 11.9], "log10_prefactor": 11.7}, {"step": "Rh* → Rh(s)", "reaction_energy_eV": {"rev-vdW-DF2": -0.83, "r²SCAN+rVV10": -0.84, "optB88-vdW": -0.76, "RPBE": -0.67}}]}]}, "competing_reactions": {"fastest_steps_of_each_reactant_and_ligand": {"Rh(C2H4)2(acac)*": [{"step": "Rh(C2H4)2(acac)* → Rh(C2H4)(acac)* + C2H4*", "values": "as above"}, {"step": "Rh(C2H4)2(acac)* → Rh(CH3C(O)CHC(CH2)O)(C2H4)2* + H*", "rev-vdW-DF2": [-0.5, 0.56, 8.1, 8.9, 9.5], "r²SCAN+rVV10": [-0.6, 0.5, 8.8, 9.4, 9.9], "optB88-vdW": [-0.47, 0.63, 7.3, 8.3, 8.9], "RPBE": [-0.35, 0.7, 6.7, 7.7, 8.5], "bonds_at_the_saddle": "C–H 1.49 Å", "log10_prefactor": 13.8}, {"step": "Rh(C2H4)2(acac)* → Rh(C2H4)2* + acac*", "note": "Its top is the highest of several saddles.", "rev-vdW-DF2": [-0.73, 5.9, 7.3, 8.3], "r²SCAN+rVV10": [-0.75, 0.91, 4.6, 6.3, 7.4], "optB88-vdW": [-0.7, 0.76, 6.3, 7.6, 8.6], "RPBE": [-0.92, 0.54, 8.6, 9.5, 10.2], "bonds_at_the_saddle": "Rh–O 3.25 Å", "log10_prefactor": 14.3}, {"step": "Rh(C2H4)2(acac)* → Rh(C2H4)2(acac)(g)", "rev-vdW-DF2": [3.04, 3.04, -12.9, -7.2, -3.1], "r²SCAN+rVV10": [3.74, 3.74, -20.3, -13.3, -8.4], "optB88-vdW": [2.97, 2.97, -12.1, -6.5, -2.6], "RPBE": [0.08, 0.08, 13.0, 13.1, 13.1], "log10_prefactor": 19.6}], "Al(CH3)3*": [{"step": "Al(CH3)3* → Al(CH3)2* + CH3*", "rev-vdW-DF2": [-0.2, 0.03, 13.0, 13.1, 13.1], "r²SCAN+rVV10": [-0.18, 0.08, 13.0, 13.1, 13.1], "optB88-vdW": [-0.2, 0.01, 13.0, 13.1, 13.1], "RPBE": [-0.26, 0.0, 13.0, 13.1, 13.1], "bonds_at_the_saddle": "Al–C 2.79 Å", "log10_prefactor": 13.4}, {"step": "Al(CH3)3* → Al(CH3)* + 2 CH3*, with no saddle by assumption", "note": "Many starts of Al(CH3)3* fell apart as they relaxed on the learned potential PET-MAD, so the simulation lets it split and rejoin with no saddle, beside any path that has one. DFT didn't test that.", "reaction_energy_eV": {"rev-vdW-DF2": -0.93, "r²SCAN+rVV10": -0.89, "optB88-vdW": -0.9, "RPBE": -1.06}}, {"step": "Al(CH3)3* → Al(CH3)3(g)", "rev-vdW-DF2": [2.33, 2.33, -5.1, -0.9, 2.0], "r²SCAN+rVV10": [2.85, 2.85, -10.7, -5.5, -1.9], "optB88-vdW": [2.2, 2.2, -3.7, 0.3, 3.0], "RPBE": [0.78, 0.78, 11.5, 12.8, 13.1], "log10_prefactor": 19.6}], "C2H4*": [{"step": "C2H4* → CH2CH* + H*", "rev-vdW-DF2": [-0.2, 0.38, 10.0, 10.4, 10.7], "r²SCAN+rVV10": [-0.32, 0.3, 10.9, 11.2, 11.4], "optB88-vdW": [-0.06, 0.52, 8.5, 9.2, 9.7], "RPBE": [0.02, 0.57, 8.0, 8.8, 9.3], "bonds_at_the_saddle": "C–H 1.56 Å", "log10_prefactor": 13.8}, {"step": "C2H4* → C2H4(g)", "values": "as above"}, {"step": "C2H4* → 2 CH2*", "rev-vdW-DF2": [0.19, 1.16, 1.0, 3.0, 4.4], "r²SCAN+rVV10": [-0.02, 1.15, 1.1, 3.1, 4.5], "optB88-vdW": [0.45, 1.23, 0.2, 2.4, 3.9], "RPBE": [0.47, 1.29, -0.3, 1.9, 3.5], "bonds_at_the_saddle": "C–C 2.04 Å", "log10_prefactor": 13.2}], "acac*": [{"step": "acac* → CH3C(O)CHC(CH2)O* + H*", "values": "as above"}], "CH3*": [{"step": "CH3* → CH2* + H*", "rev-vdW-DF2": [-0.22, 0.34, 10.2, 10.7, 11.0], "r²SCAN+rVV10": [-0.33, 0.34, 10.2, 10.7, 11.1], "optB88-vdW": [-0.08, 9.9, 10.4, 10.8], "RPBE": [-0.04, 0.38, 9.7, 10.3, 10.7], "bonds_at_the_saddle": "C–H 1.66 Å", "log10_prefactor": 13.7}, {"step": "CH3* → CH3(g)", "rev-vdW-DF2": [2.21, 2.21, -6.4, -2.5, 0.2], "r²SCAN+rVV10": [2.2, 2.2, -6.3, -2.4, 0.3], "optB88-vdW": [2.13, 2.13, -5.6, -1.8, 0.8], "RPBE": [1.59, 1.59, 0.2, 3.0, 4.9], "log10_prefactor": 16.9}]}, "the_precursor_alone": {"about": "One dose and purge of the precursor on the clean face at 400 °C, in rev-vdW-DF2's simulation.", "gases_given_off_less_taken_up_per_nm2": {"H2(g)": 9.6, "CO(g)": 2.9, "Rh(C2H4)2(acac)(g)": -1.4, "C2H4(g)": 0.54}, "left_on_each_nm2": {"C*": 8.9}, "one_of_its_routes": "Rh(C2H4)2(acac)(g) → Rh(s) + 2 C2H4(g) + 2 CO(g) + 7/2 H2(g) + 3 C*", "steps": [{"step": "Rh(C2H4)2(acac)(g) → Rh(C2H4)2(acac)*", "values": "as above"}, {"step": "Rh(C2H4)2(acac)* → Rh(C2H4)(acac)* + C2H4*", "values": "as above"}, {"step": "Rh(C2H4)(acac)* → Rh(C2H4)* + acac*", "values": "as above"}, {"step": "acac* → CH3C(O)CHC(CH2)O* + H*", "values": "as above"}, {"step": "CH3C(O)CHC(CH2)O* → CH2C(O)CHC(CH2)O* + H*", "values": "as above"}, {"step": "CH2C(O)CHC(CH2)O* → CH2C(O)CHC(CH)O* + H*", "values": "as above"}, {"step": "CH2C(O)CHC(CH)O* → CH2C(O)CHC(C)O* + H*", "values": "as above"}, {"step": "CH2C(O)CHC(C)O* → CH2C(O)CHCO* + C*", "values": "as above"}, {"step": "CH2C(O)CHCO* → CHC(O)CHCO* + H*", "values": "as above"}, {"step": "CHC(O)CHCO* → CC(O)CHCO* + H*", "values": "as above"}, {"step": "CC(O)CHCO* → OCCHCO* + C*", "values": "as above"}, {"step": "OCCHCO* → CHCO* + CO*", "values": "as above"}, {"step": "Rh(C2H4)* → Rh* + C2H4*", "values": "as above"}, {"step": "CHCO* → CO* + CH*", "values": "as above"}, {"step": "C2H4* → C2H4(g)", "times": "2", "values": "as above"}, {"step": "CO* → CO(g)", "times": "2", "values": "as above"}, {"step": "CH* → C* + H*", "values": "as above"}, {"step": "2 H* → H2*, with no saddle by assumption", "times": "7/2", "values": "as above"}, {"step": "H2* → H2(g)", "times": "7/2", "values": "as above"}, {"step": "Rh* → Rh(s)", "values": "as above"}]}, "by_thermodynamics": {"about": "Each reactant's most favourable overall reaction by itself or with the film, whatever its rate, among the calculated solids and this network's gases, by rev-vdW-DF2's free energy at 300 °C.", "Rh(C2H4)2(acac)": {"reaction": "Rh(C2H4)2(acac)(g) → Rh(s) + 17/4 C(s) + CO2(g) + 15/4 CH4(g)", "electronic energy, and free energy at 200, 300 and 400 °C with each gas at 1 bar, in eV": {"rev-vdW-DF2": [-3.92, -6.36, -6.82, -7.26], "r²SCAN+rVV10": [-3.89, -6.33, -6.79, -7.23], "optB88-vdW": [-3.87, -6.32, -6.78, -7.22], "RPBE": [-3.81, -6.25, -6.71, -7.15]}, "agreement": "The functionals agree on the sign at 300 °C, where they differ by up to 0.11 eV, or 2% of its mean size."}, "Al(CH3)3": {"reaction": "Rh(s) + Al(CH3)3(g) → RhAl(s) + 3/4 C(s) + 9/4 CH4(g)", "electronic energy, and free energy at 200, 300 and 400 °C with each gas at 1 bar, in eV": {"rev-vdW-DF2": [-3.41, -3.72, -3.79, -3.85], "r²SCAN+rVV10": [-3.62, -3.93, -4.0, -4.06], "optB88-vdW": [-3.25, -3.56, -3.63, -3.69], "RPBE": [-3.27, -3.58, -3.65, -3.71]}, "agreement": "The functionals agree on the sign at 300 °C, where they differ by up to 0.37 eV, or 10% of its mean size."}}, "decomposition_in_the_gas": {"method": "Single points in Gaussian bases in our DFT code, on PBE0-D3(BJ) structures, for the single steps that a search with the learned potential OrbMol-v2 found likeliest. Saddles have transition-state theory's rates, and bonds that break without one a ceiling, from rejoining at every collision. The rates are for 10 Pa of the vapour in 100 Pa of N2, and are forward ones alone, so less is lost where the products rejoin. Surfaces, chains and routes of several steps aren't counted, and can be far faster. Against 5 measured rates of silanes' and aluminium alkyls' eliminations at high pressure, the rates were off by a mean factor of 18.1 in ωB97M-V, 19.8 in PBE0-D3(BJ) and 86.0 in r²SCAN-D4. As free-energy barriers, in ωB97M-V, 8 differences between them of over 0.2 eV (0.68 on average) were 29% off, and 100% had the right sign. So ωB97M-V missed our pass mark (tenfold, with differences under 50% off and 85% right in sign). No transition metal's rate was checked, nor the slowing at low pressure. These rates aren't in the simulation.", "Rh(C2H4)2(acac)": {"fastest_at_400_°C": "Rh(C2H4)2(acac) → Rh(C2H4)(acac) + C2H4", "log10 of a ceiling on the calculated channels' forward rate per second at 200, 300 and 400 °C": {"ωB97M-V": [1.4, 4.4, 6.1], "PBE0-D3(BJ)": [0.0, 3.3, 5.5], "r²SCAN-D4": [-1.6, 2.0, 4.5], "ωB97M(2)": [-1.4, 2.2, 4.6], "CCSD(T)": [-1.0, 2.5, 4.9]}}, "Al(CH3)3": {"fastest_at_400_°C": "Al(CH3)3 → Al(CH3)2 + CH3", "log10 of a ceiling on the calculated channels' forward rate per second at 200, 300 and 400 °C": {"ωB97M-V": [-21.6, -14.8, -9.9], "PBE0-D3(BJ)": [-18.9, -12.6, -8.1], "r²SCAN-D4": [-17.6, -11.4, -7.1], "ωB97M(2)": [-21.1, -14.3, -9.6], "CCSD(T)": [-20.3, -13.7, -9.0]}}}}, "simulated_growth": {"about": "Simulated every 25 °C. Growth is the metal's atoms a nm² in the last cycle, and counts from 0.15. It's unlimited, as in chemical vapour deposition, if it's over 30 or if a dose of the precursor by itself still deposits over a quarter as much after 200 to 1,900 s of it, on the shared steps, which lack any traps or routes that this cycle's add. That deposit may then still be changing, by tenfold or more. What one reactant deposits otherwise is named at about that share, and etching is a net loss of the metal. Such rates assume an endless supply of gas. Self-limited growth needn't be saturated, since the cycle may clear the residues that stop a reactant by itself. A window is where growth is self-limited, the metal's share of the deposit is within 9 at.% of the film's, the precursor doesn't go on depositing with its residues, and no foreign solid is named. One is named only if it's favoured at the end of every dose (in unlimited growth, of the precursor's), among the elements and the incomplete set of compounds, nearly all binary, that were calculated. The face also has to hold over one atom a nm² of each of its foreign elements, even if only in whole ligands, so a solid may be favoured within a window too. Of several, the one that gains most for each of its atoms is named, though another may be more stable. All four functionals put every checked deposition from a halide, a carbonyl or RuO4 too far uphill, by about half of its enthalpy's mean size, so a lack of growth, or etching, may be false even where they agree.", "doubt": "The precursor's carbon has no sink in the model's main runs, so any that stays shuts the face, and limits the growth by assumption. A lack of deposition by the precursor alone, or a window's upper end, is therefore no sign that it's stable. In the other limit, if its carbon can also become graphite with no barrier, which may be too easy, the precursor alone first goes on depositing at 175 °C in rev-vdW-DF2. Only bare C atoms and chains become graphite, so any other fragments can jam the face, and delay that by over 100 K. Near or below the simulated amounts of C*, DFT's layers rebuild the face or react, so their saturation is unsure, and a real face may go on reacting.", "rev-vdW-DF2": {"outcomes": {"50 to 650 °C": "no growth of Rh, with solid C favoured"}, "°C": [100, 150, 200, 250, 300, 350, 400], "Rh in a cycle": [0, 0, 0, 0, 0, 0, 0], "Rh from the precursor alone, with no sink for its carbon": [0, 0, 0, 0, 0, 0, 0], "Rh from the precursor alone, if its residues can form solids, and its carbon graphite, with no barrier": [0.0074, 0.067, 3.6, 60, 470, 2500, 12000], "still_changing_in_the_last_cycle": "575 to 600 °C", "C left in broken ligands by its first dose": [15, 15, 12, 10, 9.5, 9.2, 8.9], "at_400_°C_where_the_cycles_give_no_growth": {"left_on_each_nm2": {"C*": 16, "Al*": 13, "Al(CH3)*": 8.2}}}, "r²SCAN+rVV10": {"outcomes": {"50 to 650 °C": "no growth of Rh, with solid C favoured"}, "°C": [100, 150, 200, 250, 300, 350, 400], "Rh in a cycle": [0, 0, 0, 0, 0, 0, 0], "Rh from the precursor alone, with no sink for its carbon": [0, 0, 0, 0, 0, 0, 0], "Rh from the precursor alone, if its residues can form solids, and its carbon graphite, with no barrier": [0, 0.011, 0.34, 6.9, 88, 840, 4500], "C left in broken ligands by its first dose": [15, 15, 15, 12, 10, 9.4, 9.0], "at_400_°C_where_the_cycles_give_no_growth": {"left_on_each_nm2": {"C*": 16, "Al*": 12, "Al(CH3)*": 8.6}}}, "optB88-vdW": {"outcomes": {"50 to 650 °C": "no growth of Rh, with solid C favoured"}, "°C": [100, 150, 200, 250, 300, 350, 400], "Rh in a cycle": [0, 0, 0, 0, 0, 0, 0], "Rh from the precursor alone, with no sink for its carbon": [0, 0, 0, 0, 0, 0, 0], "Rh from the precursor alone, if its residues can form solids, and its carbon graphite, with no barrier": [0.0072, 0.27, 6.8, 160, 1400, 8300, 35000], "still_changing_in_the_last_cycle": "600 to 650 °C", "C left in broken ligands by its first dose": [15, 15, 12, 11, 10, 9.4, 9.0], "at_400_°C_where_the_cycles_give_no_growth": {"left_on_each_nm2": {"C*": 14, "Al*": 14, "Al(CH3)*": 8.6}}}, "RPBE": {"outcomes": {"50 to 650 °C": "no growth of Rh, with solid C favoured"}, "°C": [100, 150, 200, 250, 300, 350, 400], "Rh in a cycle": [0, 0, 0, 0, 0, 0, 0], "Rh from the precursor alone, with no sink for its carbon": [0, 0, 0, 0, 0, 0, 0], "Rh from the precursor alone, if its residues can form solids, and its carbon graphite, with no barrier": [0, 0, 0, 0, 0, 0, 0], "C left in broken ligands by its first dose": [0.1, 0.082, 0.064, 0.041, 0.039, 0.039, 0.039], "at_400_°C_where_the_cycles_give_no_growth": {"left_on_each_nm2": {"C*": 12, "Al*": 11, "Al(CH3)*": 6.9}}}, "rev-vdW-DF2, if every adsorbate crowds every other": {"50 to 650 °C": "no growth of Rh, with solid C favoured"}}, "one_simulated_cycle": {"about": "Cycle 100 of rev-vdW-DF2's simulation at 400 °C, on each nm². Only the largest amounts are given.", "doses": [{"dose": "Rh(C2H4)2(acac)", "gases_given_off_less_taken_up": {}, "left_after_its_purge": {"C*": 16, "Al*": 13, "Al(CH3)*": 8.2}}, {"dose": "Al(CH3)3", "gases_given_off_less_taken_up": {"CH4(g)": 0.0091, "Al(CH3)3(g)": -0.0073}, "left_after_its_purge": {"C*": 16, "Al*": 13, "Al(CH3)*": 8.2}}], "atoms_still_piling_up_in_each_cycle": {"Al": 0.0073}}, "simulated_window_up_to_400_°C": {"rev-vdW-DF2": "none", "r²SCAN+rVV10": "none", "optB88-vdW": "none", "RPBE": "none", "agreement": "No functional has one.", "rev-vdW-DF2, if every adsorbate crowds every other": "none", "rev-vdW-DF2, if the steps whose tops weren't found have no barrier": "none"}}